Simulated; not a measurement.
{"series": "Trapped holes in amorphous Ga₂O₃", "what_changes": "the site", "about": "These values are gathered from the members' own records, and the series may have further members that aren't given here. A pair of members is compared in the methods that have both. The methods disagree on it if two put it in opposite orders, each by more than any stated margin, and it's otherwise too close to tell if one is within that margin. Signs are counted likewise. A percentage is null where the mean size is within the margin. Agreement between methods doesn't show that they're right.", "quantities": [{"quantity": "the level (+2/0) from the conduction edge, in eV", "methods_and_checks": ["Plane-wave PAW DFT in our DFT code, in periodic amorphous cells of about 72 metal atoms that a learned potential quenched and r²SCAN relaxed. r²SCAN found the structures, and the hybrids are single points there. DD-PBE0 has 1/ε∞ of exact exchange, and HISS is a double range-separated hybrid. Each site is an O that was chosen for having the largest share of its cell's highest filled level in r²SCAN. \"HSE06, relaxed\" is no single point, but has each structure converged again in HSE06. At each charge DFT relaxed starting structures about the site. Where a first round of those gave a form of the wanted sort, with an even number of electrons, a learned potential proposed more. The lowest form of that sort was taken, which needn't be the lowest in the cell. Where hops were searched, it then settled, step by step, into any lower minimum that it reaches with its charge kept, either over less than 0.2 eV or, if that minimum is no hop away, by a way no higher than its lowest hop. The film wasn't annealed about it. No atom comes or goes, and charge 0 is the perfect film. At +2 two O are bonded, as a peroxide. The first starts lay within about 3.5 Å of the chosen O, and were followed wherever they relaxed to. At +1 one hole is trapped, within 4.2 Å of the chosen O, and may lie on other atoms. A single hole counts as trapped if two atoms have at least 0.45 of its spin in r²SCAN, by Hirshfeld's moments. r²SCAN tends to spread a hole, and to distort the film too little about it. It may find none where a hybrid would, and the hybrids' single points may bind one too weakly. That, or a missed form, would make the correlation energy U too low. So a hole was also relaxed in HSE06 directly, with the metals pushed back from one O near the defect, and the spin set there. It began from r²SCAN's lowest minimum, or from the form with no hole, and r²SCAN's starts may include its result. In \"HSE06, relaxed\", levels and comparisons between sites take the lower of the two forms, unless that hole went over 4.2 Å away. Where it's over 0.1 eV the lower, those comparisons leave out the other methods' values that involve this charge, as a film's means always do. They leave out those values in every method where HSE06's hole didn't stay at the defect, and r²SCAN's lies over 0.2 eV above one that spread or went elsewhere. A formation energy has the Fermi level at the same method's conduction edge and has Kumagai and Oba's correction for a charge's images. A level (q/q′) is the Fermi level at which those charges' lowest forms tie. Unless they say otherwise, levels are counted from the same method's conduction edge in the perfect cell, with its atoms at rest, so a positive one is in the band. The valence edge is that cell's highest filled level, and a level under it means that the holes would rather be in the band. Two charges' forms may lie at different places, and what is calculated from both then includes the energy of that move. A site that has no such form, as one that traps nothing, has no value. At 30 sites of ten such defects in three compositions, r²SCAN's search was repeated with up to twice the starts and other random shakes. Of their 55 forms, 51 kept their energy within 0.05 eV. The other four differed by 0.3 to 0.5 eV (20 to 35% of r²SCAN's mean gap), two each way, so a search can miss a lower form. In cells four times as large, relaxed again in r²SCAN at the lower cutoff and with no new search, 55 formation energies moved by 0.13 eV, and 39 levels by 0.12 (root mean squares; both about 9% of that gap). Those of charged added O, of two holes and of two trapped electrons moved by up to 0.5. One lone hole spread further there. At the same structures, 16 r²SCAN levels differed in VASP by 0.04 eV, and 47 formation energies by 0.08 (root mean squares; 3 and 6% of that gap). From each method's conduction edge, 27 two-electron levels of added O, and of N, F or Cl in an O's place, lay on average 0.60 eV higher in r²SCAN than in the RPA with G₀W₀'s edge, and 0.42 higher in HSE06 (20 and 14% of G₀W₀'s gap). DD-PBE0's and HISS's differed from the RPA's by 2 and 4% of it (root mean squares). No energy or level of this defect in an amorphous film was compared with a measurement, so those and their trends with composition are unchecked. We found no sound measured energy of a peroxide of In, Ga or Zn. In crystals, the enthalpies of making Li₂O₂, SrO₂ and BaO₂ from their metals' oxides and O₂ were compared with measured ones, at 298 K and with r²SCAN's harmonic modes. HSE06's were too high by 0.29 eV for each added O (a root mean square; 49% of their size), which misses our bar of 0.2 eV, DD-PBE0's by 49%, HISS's by 41% and r²SCAN's by 27%. HSE06's changes between metals were off by 17% of the measured changes, within our bar of 50%. In crystalline β-Ga₂O₃ a spin resonance is put down to a hole that traps itself on one O, though that is disputed. r²SCAN's search found none there, which is a miss. HSE06's direct relaxation was added after that, and so doesn't count, but traps one, with its level 0.14 eV (3% of the gap) over the valence edge. HSE06's gap of amorphous InGaZnO₄ is 21% under measured ones, and DD-PBE0's and HISS's are 8 to 9% over."], "members": [{"member": "cell 1, site 75", "r²SCAN": -2.43, "HSE06": -2.67, "DD-PBE0": -3.23, "HISS": -3.18, "HSE06, relaxed": -2.68}, {"member": "cell 2, site 76", "r²SCAN": -2.44, "HSE06": -2.67, "DD-PBE0": -3.2, "HISS": -3.1, "HSE06, relaxed": -2.68}, {"member": "cell 3, site 156", "r²SCAN": -2.0, "HSE06": -2.23, "DD-PBE0": -2.79, "HISS": -2.7, "HSE06, relaxed": -2.25}, {"member": "cell 4, site 115", "note": "Its defect led to a lower form of the cell.", "r²SCAN": -2.11, "HSE06": -2.35, "DD-PBE0": -2.9, "HISS": -2.81, "HSE06, relaxed": -2.37}, {"member": "cell 5, site 178", "r²SCAN": -1.99, "HSE06": -2.21, "DD-PBE0": -2.76, "HISS": -2.64, "HSE06, relaxed": -2.24}, {"member": "cell 6, site 101", "r²SCAN": -2.14, "HSE06": -2.38, "DD-PBE0": -2.93, "HISS": -2.86, "HSE06, relaxed": -2.43}, {"member": "cell 7, site 148", "r²SCAN": -1.98, "HSE06": -2.2, "DD-PBE0": -2.74, "HISS": -2.64, "HSE06, relaxed": -2.21}, {"member": "cell 8, site 125", "r²SCAN": -2.44, "HSE06": -2.67, "DD-PBE0": -3.24, "HISS": -3.17, "HSE06, relaxed": -2.68}], "agreement": {"margin": 0.05, "all methods": {"on_each_member's_sign": {"agree": 8, "disagree": 0}, "on_each_pair's_order": {"agree": 21, "disagree": 0, "too_close_to_tell": 7}}, "HSE06 against r²SCAN": {"on_each_member's_sign": {"agree": 8, "disagree": 0}, "on_each_pair's_order": {"agree": 21, "disagree": 0, "too_close_to_tell": 7}, "mean_difference": -0.231, "mean_absolute_difference_as_percent_of_the_mean_size": 10.6, "mean_absolute_difference_in_changes_between_members_as_percent_of_their_mean_size": 4.0}, "DD-PBE0 against r²SCAN": {"on_each_member's_sign": {"agree": 8, "disagree": 0}, "on_each_pair's_order": {"agree": 21, "disagree": 0, "too_close_to_tell": 7}, "mean_difference": -0.783, "mean_absolute_difference_as_percent_of_the_mean_size": 35.7, "mean_absolute_difference_in_changes_between_members_as_percent_of_their_mean_size": 8.0}, "HISS against r²SCAN": {"on_each_member's_sign": {"agree": 8, "disagree": 0}, "on_each_pair's_order": {"agree": 21, "disagree": 0, "too_close_to_tell": 7}, "mean_difference": -0.696, "mean_absolute_difference_as_percent_of_the_mean_size": 31.8, "mean_absolute_difference_in_changes_between_members_as_percent_of_their_mean_size": 18.1}, "HSE06, relaxed against r²SCAN": {"on_each_member's_sign": {"agree": 8, "disagree": 0}, "on_each_pair's_order": {"agree": 21, "disagree": 0, "too_close_to_tell": 7}, "mean_difference": -0.251, "mean_absolute_difference_as_percent_of_the_mean_size": 11.5, "mean_absolute_difference_in_changes_between_members_as_percent_of_their_mean_size": 8.1}}}, {"quantity": "the level (+2/+1) from the conduction edge, in eV", "methods_and_checks": ["Plane-wave PAW DFT in our DFT code, in periodic amorphous cells of about 72 metal atoms that a learned potential quenched and r²SCAN relaxed. r²SCAN found the structures, and the hybrids are single points there. DD-PBE0 has 1/ε∞ of exact exchange, and HISS is a double range-separated hybrid. Each site is an O that was chosen for having the largest share of its cell's highest filled level in r²SCAN. \"HSE06, relaxed\" is no single point, but has each structure converged again in HSE06. At each charge DFT relaxed starting structures about the site. Where a first round of those gave a form of the wanted sort, with an even number of electrons, a learned potential proposed more. The lowest form of that sort was taken, which needn't be the lowest in the cell. Where hops were searched, it then settled, step by step, into any lower minimum that it reaches with its charge kept, either over less than 0.2 eV or, if that minimum is no hop away, by a way no higher than its lowest hop. The film wasn't annealed about it. No atom comes or goes, and charge 0 is the perfect film. At +2 two O are bonded, as a peroxide. The first starts lay within about 3.5 Å of the chosen O, and were followed wherever they relaxed to. At +1 one hole is trapped, within 4.2 Å of the chosen O, and may lie on other atoms. A single hole counts as trapped if two atoms have at least 0.45 of its spin in r²SCAN, by Hirshfeld's moments. r²SCAN tends to spread a hole, and to distort the film too little about it. It may find none where a hybrid would, and the hybrids' single points may bind one too weakly. That, or a missed form, would make the correlation energy U too low. So a hole was also relaxed in HSE06 directly, with the metals pushed back from one O near the defect, and the spin set there. It began from r²SCAN's lowest minimum, or from the form with no hole, and r²SCAN's starts may include its result. In \"HSE06, relaxed\", levels and comparisons between sites take the lower of the two forms, unless that hole went over 4.2 Å away. Where it's over 0.1 eV the lower, those comparisons leave out the other methods' values that involve this charge, as a film's means always do. They leave out those values in every method where HSE06's hole didn't stay at the defect, and r²SCAN's lies over 0.2 eV above one that spread or went elsewhere. A formation energy has the Fermi level at the same method's conduction edge and has Kumagai and Oba's correction for a charge's images. A level (q/q′) is the Fermi level at which those charges' lowest forms tie. Unless they say otherwise, levels are counted from the same method's conduction edge in the perfect cell, with its atoms at rest, so a positive one is in the band. The valence edge is that cell's highest filled level, and a level under it means that the holes would rather be in the band. Two charges' forms may lie at different places, and what is calculated from both then includes the energy of that move. A site that has no such form, as one that traps nothing, has no value. At 30 sites of ten such defects in three compositions, r²SCAN's search was repeated with up to twice the starts and other random shakes. Of their 55 forms, 51 kept their energy within 0.05 eV. The other four differed by 0.3 to 0.5 eV (20 to 35% of r²SCAN's mean gap), two each way, so a search can miss a lower form. In cells four times as large, relaxed again in r²SCAN at the lower cutoff and with no new search, 55 formation energies moved by 0.13 eV, and 39 levels by 0.12 (root mean squares; both about 9% of that gap). Those of charged added O, of two holes and of two trapped electrons moved by up to 0.5. One lone hole spread further there. At the same structures, 16 r²SCAN levels differed in VASP by 0.04 eV, and 47 formation energies by 0.08 (root mean squares; 3 and 6% of that gap). From each method's conduction edge, 27 two-electron levels of added O, and of N, F or Cl in an O's place, lay on average 0.60 eV higher in r²SCAN than in the RPA with G₀W₀'s edge, and 0.42 higher in HSE06 (20 and 14% of G₀W₀'s gap). DD-PBE0's and HISS's differed from the RPA's by 2 and 4% of it (root mean squares). No energy or level of this defect in an amorphous film was compared with a measurement, so those and their trends with composition are unchecked. We found no sound measured energy of a peroxide of In, Ga or Zn. In crystals, the enthalpies of making Li₂O₂, SrO₂ and BaO₂ from their metals' oxides and O₂ were compared with measured ones, at 298 K and with r²SCAN's harmonic modes. HSE06's were too high by 0.29 eV for each added O (a root mean square; 49% of their size), which misses our bar of 0.2 eV, DD-PBE0's by 49%, HISS's by 41% and r²SCAN's by 27%. HSE06's changes between metals were off by 17% of the measured changes, within our bar of 50%. In crystalline β-Ga₂O₃ a spin resonance is put down to a hole that traps itself on one O, though that is disputed. r²SCAN's search found none there, which is a miss. HSE06's direct relaxation was added after that, and so doesn't count, but traps one, with its level 0.14 eV (3% of the gap) over the valence edge. HSE06's gap of amorphous InGaZnO₄ is 21% under measured ones, and DD-PBE0's and HISS's are 8 to 9% over."], "members": [{"member": "cell 1, site 75", "note": "Its charges' forms lie 2.4 Å apart.", "r²SCAN": -2.35, "HSE06": -2.52, "DD-PBE0": -3.12, "HISS": -3.13, "HSE06, relaxed": -2.54}, {"member": "cell 2, site 76", "note": "Its charges' forms lie 5.7 Å apart.", "r²SCAN": -2.4, "HSE06": -2.2, "DD-PBE0": -2.62, "HISS": -2.33, "HSE06, relaxed": -2.36}, {"member": "cell 3, site 156", "note": "Its charges' forms lie 7.7 Å apart.", "r²SCAN": -1.66, "HSE06": -1.58, "DD-PBE0": -2.04, "HISS": -1.77, "HSE06, relaxed": -1.62}, {"member": "cell 4, site 115", "note": "Its defect led to a lower form of the cell. Its charges' forms lie 6.0 Å apart.", "r²SCAN": -1.82, "HSE06": -1.87, "DD-PBE0": -2.4, "HISS": -2.24, "HSE06, relaxed": -1.88}, {"member": "cell 5, site 178", "r²SCAN": -1.73, "HSE06": -1.75, "DD-PBE0": -2.27, "HISS": -2.08, "HSE06, relaxed": -1.78}, {"member": "cell 6, site 101", "r²SCAN": -2.18, "HSE06": -2.34, "DD-PBE0": -2.94, "HISS": -2.94, "HSE06, relaxed": -2.37}, {"member": "cell 7, site 148", "r²SCAN": -1.93, "HSE06": -1.98, "DD-PBE0": -2.54, "HISS": -2.41, "HSE06, relaxed": -2.0}, {"member": "cell 8, site 125", "r²SCAN": -2.27, "HSE06": -2.15, "DD-PBE0": -2.63, "HISS": -2.34, "HSE06, relaxed": -2.25}], "agreement": {"margin": 0.05, "all methods": {"on_each_member's_sign": {"agree": 8, "disagree": 0}, "on_each_pair's_order": {"agree": 22, "disagree": 4, "too_close_to_tell": 2}}, "HSE06 against r²SCAN": {"on_each_member's_sign": {"agree": 8, "disagree": 0}, "on_each_pair's_order": {"agree": 24, "disagree": 2, "too_close_to_tell": 2}, "mean_difference": -0.00625, "mean_absolute_difference_as_percent_of_the_mean_size": 5.2, "mean_absolute_difference_in_changes_between_members_as_percent_of_their_mean_size": 44.6}, "DD-PBE0 against r²SCAN": {"on_each_member's_sign": {"agree": 8, "disagree": 0}, "on_each_pair's_order": {"agree": 24, "disagree": 2, "too_close_to_tell": 2}, "mean_difference": -0.527, "mean_absolute_difference_as_percent_of_the_mean_size": 25.8, "mean_absolute_difference_in_changes_between_members_as_percent_of_their_mean_size": 66.6}, "HISS against r²SCAN": {"on_each_member's_sign": {"agree": 8, "disagree": 0}, "on_each_pair's_order": {"agree": 22, "disagree": 4, "too_close_to_tell": 2}, "mean_difference": -0.363, "mean_absolute_difference_as_percent_of_the_mean_size": 18.6, "mean_absolute_difference_in_changes_between_members_as_percent_of_their_mean_size": 107.1}, "HSE06, relaxed against r²SCAN": {"on_each_member's_sign": {"agree": 8, "disagree": 0}, "on_each_pair's_order": {"agree": 25, "disagree": 1, "too_close_to_tell": 2}, "mean_difference": -0.0575, "mean_absolute_difference_as_percent_of_the_mean_size": 4.0, "mean_absolute_difference_in_changes_between_members_as_percent_of_their_mean_size": 30.8}}}, {"quantity": "the level (+1/0) from the conduction edge, in eV", "methods_and_checks": ["Plane-wave PAW DFT in our DFT code, in periodic amorphous cells of about 72 metal atoms that a learned potential quenched and r²SCAN relaxed. r²SCAN found the structures, and the hybrids are single points there. DD-PBE0 has 1/ε∞ of exact exchange, and HISS is a double range-separated hybrid. Each site is an O that was chosen for having the largest share of its cell's highest filled level in r²SCAN. \"HSE06, relaxed\" is no single point, but has each structure converged again in HSE06. At each charge DFT relaxed starting structures about the site. Where a first round of those gave a form of the wanted sort, with an even number of electrons, a learned potential proposed more. The lowest form of that sort was taken, which needn't be the lowest in the cell. Where hops were searched, it then settled, step by step, into any lower minimum that it reaches with its charge kept, either over less than 0.2 eV or, if that minimum is no hop away, by a way no higher than its lowest hop. The film wasn't annealed about it. No atom comes or goes, and charge 0 is the perfect film. At +2 two O are bonded, as a peroxide. The first starts lay within about 3.5 Å of the chosen O, and were followed wherever they relaxed to. At +1 one hole is trapped, within 4.2 Å of the chosen O, and may lie on other atoms. A single hole counts as trapped if two atoms have at least 0.45 of its spin in r²SCAN, by Hirshfeld's moments. r²SCAN tends to spread a hole, and to distort the film too little about it. It may find none where a hybrid would, and the hybrids' single points may bind one too weakly. That, or a missed form, would make the correlation energy U too low. So a hole was also relaxed in HSE06 directly, with the metals pushed back from one O near the defect, and the spin set there. It began from r²SCAN's lowest minimum, or from the form with no hole, and r²SCAN's starts may include its result. In \"HSE06, relaxed\", levels and comparisons between sites take the lower of the two forms, unless that hole went over 4.2 Å away. Where it's over 0.1 eV the lower, those comparisons leave out the other methods' values that involve this charge, as a film's means always do. They leave out those values in every method where HSE06's hole didn't stay at the defect, and r²SCAN's lies over 0.2 eV above one that spread or went elsewhere. A formation energy has the Fermi level at the same method's conduction edge and has Kumagai and Oba's correction for a charge's images. A level (q/q′) is the Fermi level at which those charges' lowest forms tie. Unless they say otherwise, levels are counted from the same method's conduction edge in the perfect cell, with its atoms at rest, so a positive one is in the band. The valence edge is that cell's highest filled level, and a level under it means that the holes would rather be in the band. Two charges' forms may lie at different places, and what is calculated from both then includes the energy of that move. A site that has no such form, as one that traps nothing, has no value. At 30 sites of ten such defects in three compositions, r²SCAN's search was repeated with up to twice the starts and other random shakes. Of their 55 forms, 51 kept their energy within 0.05 eV. The other four differed by 0.3 to 0.5 eV (20 to 35% of r²SCAN's mean gap), two each way, so a search can miss a lower form. In cells four times as large, relaxed again in r²SCAN at the lower cutoff and with no new search, 55 formation energies moved by 0.13 eV, and 39 levels by 0.12 (root mean squares; both about 9% of that gap). Those of charged added O, of two holes and of two trapped electrons moved by up to 0.5. One lone hole spread further there. At the same structures, 16 r²SCAN levels differed in VASP by 0.04 eV, and 47 formation energies by 0.08 (root mean squares; 3 and 6% of that gap). From each method's conduction edge, 27 two-electron levels of added O, and of N, F or Cl in an O's place, lay on average 0.60 eV higher in r²SCAN than in the RPA with G₀W₀'s edge, and 0.42 higher in HSE06 (20 and 14% of G₀W₀'s gap). DD-PBE0's and HISS's differed from the RPA's by 2 and 4% of it (root mean squares). No energy or level of this defect in an amorphous film was compared with a measurement, so those and their trends with composition are unchecked. We found no sound measured energy of a peroxide of In, Ga or Zn. In crystals, the enthalpies of making Li₂O₂, SrO₂ and BaO₂ from their metals' oxides and O₂ were compared with measured ones, at 298 K and with r²SCAN's harmonic modes. HSE06's were too high by 0.29 eV for each added O (a root mean square; 49% of their size), which misses our bar of 0.2 eV, DD-PBE0's by 49%, HISS's by 41% and r²SCAN's by 27%. HSE06's changes between metals were off by 17% of the measured changes, within our bar of 50%. In crystalline β-Ga₂O₃ a spin resonance is put down to a hole that traps itself on one O, though that is disputed. r²SCAN's search found none there, which is a miss. HSE06's direct relaxation was added after that, and so doesn't count, but traps one, with its level 0.14 eV (3% of the gap) over the valence edge. HSE06's gap of amorphous InGaZnO₄ is 21% under measured ones, and DD-PBE0's and HISS's are 8 to 9% over."], "members": [{"member": "cell 1, site 75", "r²SCAN": -2.5, "HSE06": -2.82, "DD-PBE0": -3.34, "HISS": -3.24, "HSE06, relaxed": -2.82}, {"member": "cell 2, site 76", "r²SCAN": -2.48, "HSE06": -3.13, "DD-PBE0": -3.79, "HISS": -3.88, "HSE06, relaxed": -3.01}, {"member": "cell 3, site 156", "r²SCAN": -2.33, "HSE06": -2.89, "DD-PBE0": -3.53, "HISS": -3.64, "HSE06, relaxed": -2.89}, {"member": "cell 4, site 115", "note": "Its defect led to a lower form of the cell.", "r²SCAN": -2.41, "HSE06": -2.84, "DD-PBE0": -3.41, "HISS": -3.37, "HSE06, relaxed": -2.85}, {"member": "cell 5, site 178", "r²SCAN": -2.24, "HSE06": -2.68, "DD-PBE0": -3.25, "HISS": -3.2, "HSE06, relaxed": -2.69}, {"member": "cell 6, site 101", "r²SCAN": -2.11, "HSE06": -2.43, "DD-PBE0": -2.92, "HISS": -2.79, "HSE06, relaxed": -2.5}, {"member": "cell 7, site 148", "r²SCAN": -2.04, "HSE06": -2.41, "DD-PBE0": -2.94, "HISS": -2.86, "HSE06, relaxed": -2.43}, {"member": "cell 8, site 125", "r²SCAN": -2.6, "HSE06": -3.19, "DD-PBE0": -3.85, "HISS": -4.0, "HSE06, relaxed": -3.12}], "agreement": {"margin": 0.05, "all methods": {"on_each_member's_sign": {"agree": 8, "disagree": 0}, "on_each_pair's_order": {"agree": 22, "disagree": 4, "too_close_to_tell": 2}}, "HSE06 against r²SCAN": {"on_each_member's_sign": {"agree": 8, "disagree": 0}, "on_each_pair's_order": {"agree": 23, "disagree": 1, "too_close_to_tell": 4}, "mean_difference": -0.46, "mean_absolute_difference_as_percent_of_the_mean_size": 19.7, "mean_absolute_difference_in_changes_between_members_as_percent_of_their_mean_size": 63.6}, "DD-PBE0 against r²SCAN": {"on_each_member's_sign": {"agree": 8, "disagree": 0}, "on_each_pair's_order": {"agree": 23, "disagree": 3, "too_close_to_tell": 2}, "mean_difference": -1.04, "mean_absolute_difference_as_percent_of_the_mean_size": 44.5, "mean_absolute_difference_in_changes_between_members_as_percent_of_their_mean_size": 96.9}, "HISS against r²SCAN": {"on_each_member's_sign": {"agree": 8, "disagree": 0}, "on_each_pair's_order": {"agree": 22, "disagree": 4, "too_close_to_tell": 2}, "mean_difference": -1.03, "mean_absolute_difference_as_percent_of_the_mean_size": 44.2, "mean_absolute_difference_in_changes_between_members_as_percent_of_their_mean_size": 147.1}, "HSE06, relaxed against r²SCAN": {"on_each_member's_sign": {"agree": 8, "disagree": 0}, "on_each_pair's_order": {"agree": 24, "disagree": 1, "too_close_to_tell": 3}, "mean_difference": -0.45, "mean_absolute_difference_as_percent_of_the_mean_size": 19.2, "mean_absolute_difference_in_changes_between_members_as_percent_of_their_mean_size": 41.7}}}, {"quantity": "the level (+2/0) over the valence edge, in eV", "methods_and_checks": ["Plane-wave PAW DFT in our DFT code, in periodic amorphous cells of about 72 metal atoms that a learned potential quenched and r²SCAN relaxed. r²SCAN found the structures, and the hybrids are single points there. DD-PBE0 has 1/ε∞ of exact exchange, and HISS is a double range-separated hybrid. Each site is an O that was chosen for having the largest share of its cell's highest filled level in r²SCAN. \"HSE06, relaxed\" is no single point, but has each structure converged again in HSE06. At each charge DFT relaxed starting structures about the site. Where a first round of those gave a form of the wanted sort, with an even number of electrons, a learned potential proposed more. The lowest form of that sort was taken, which needn't be the lowest in the cell. Where hops were searched, it then settled, step by step, into any lower minimum that it reaches with its charge kept, either over less than 0.2 eV or, if that minimum is no hop away, by a way no higher than its lowest hop. The film wasn't annealed about it. No atom comes or goes, and charge 0 is the perfect film. At +2 two O are bonded, as a peroxide. The first starts lay within about 3.5 Å of the chosen O, and were followed wherever they relaxed to. At +1 one hole is trapped, within 4.2 Å of the chosen O, and may lie on other atoms. A single hole counts as trapped if two atoms have at least 0.45 of its spin in r²SCAN, by Hirshfeld's moments. r²SCAN tends to spread a hole, and to distort the film too little about it. It may find none where a hybrid would, and the hybrids' single points may bind one too weakly. That, or a missed form, would make the correlation energy U too low. So a hole was also relaxed in HSE06 directly, with the metals pushed back from one O near the defect, and the spin set there. It began from r²SCAN's lowest minimum, or from the form with no hole, and r²SCAN's starts may include its result. In \"HSE06, relaxed\", levels and comparisons between sites take the lower of the two forms, unless that hole went over 4.2 Å away. Where it's over 0.1 eV the lower, those comparisons leave out the other methods' values that involve this charge, as a film's means always do. They leave out those values in every method where HSE06's hole didn't stay at the defect, and r²SCAN's lies over 0.2 eV above one that spread or went elsewhere. A formation energy has the Fermi level at the same method's conduction edge and has Kumagai and Oba's correction for a charge's images. A level (q/q′) is the Fermi level at which those charges' lowest forms tie. Unless they say otherwise, levels are counted from the same method's conduction edge in the perfect cell, with its atoms at rest, so a positive one is in the band. The valence edge is that cell's highest filled level, and a level under it means that the holes would rather be in the band. Two charges' forms may lie at different places, and what is calculated from both then includes the energy of that move. A site that has no such form, as one that traps nothing, has no value. At 30 sites of ten such defects in three compositions, r²SCAN's search was repeated with up to twice the starts and other random shakes. Of their 55 forms, 51 kept their energy within 0.05 eV. The other four differed by 0.3 to 0.5 eV (20 to 35% of r²SCAN's mean gap), two each way, so a search can miss a lower form. In cells four times as large, relaxed again in r²SCAN at the lower cutoff and with no new search, 55 formation energies moved by 0.13 eV, and 39 levels by 0.12 (root mean squares; both about 9% of that gap). Those of charged added O, of two holes and of two trapped electrons moved by up to 0.5. One lone hole spread further there. At the same structures, 16 r²SCAN levels differed in VASP by 0.04 eV, and 47 formation energies by 0.08 (root mean squares; 3 and 6% of that gap). From each method's conduction edge, 27 two-electron levels of added O, and of N, F or Cl in an O's place, lay on average 0.60 eV higher in r²SCAN than in the RPA with G₀W₀'s edge, and 0.42 higher in HSE06 (20 and 14% of G₀W₀'s gap). DD-PBE0's and HISS's differed from the RPA's by 2 and 4% of it (root mean squares). No energy or level of this defect in an amorphous film was compared with a measurement, so those and their trends with composition are unchecked. We found no sound measured energy of a peroxide of In, Ga or Zn. In crystals, the enthalpies of making Li₂O₂, SrO₂ and BaO₂ from their metals' oxides and O₂ were compared with measured ones, at 298 K and with r²SCAN's harmonic modes. HSE06's were too high by 0.29 eV for each added O (a root mean square; 49% of their size), which misses our bar of 0.2 eV, DD-PBE0's by 49%, HISS's by 41% and r²SCAN's by 27%. HSE06's changes between metals were off by 17% of the measured changes, within our bar of 50%. In crystalline β-Ga₂O₃ a spin resonance is put down to a hole that traps itself on one O, though that is disputed. r²SCAN's search found none there, which is a miss. HSE06's direct relaxation was added after that, and so doesn't count, but traps one, with its level 0.14 eV (3% of the gap) over the valence edge. HSE06's gap of amorphous InGaZnO₄ is 21% under measured ones, and DD-PBE0's and HISS's are 8 to 9% over."], "members": [{"member": "cell 1, site 75", "r²SCAN": 0.08, "HSE06": 1.0, "DD-PBE0": 1.73, "HISS": 1.54, "HSE06, relaxed": 1.01}, {"member": "cell 2, site 76", "r²SCAN": 0.06, "HSE06": 1.01, "DD-PBE0": 1.77, "HISS": 1.62, "HSE06, relaxed": 1.02}, {"member": "cell 3, site 156", "r²SCAN": 0.41, "HSE06": 1.34, "DD-PBE0": 2.09, "HISS": 1.94, "HSE06, relaxed": 1.36}, {"member": "cell 4, site 115", "note": "Its defect led to a lower form of the cell.", "r²SCAN": 0.12, "HSE06": 1.03, "DD-PBE0": 1.78, "HISS": 1.62, "HSE06, relaxed": 1.02}, {"member": "cell 5, site 178", "r²SCAN": 0.29, "HSE06": 1.22, "DD-PBE0": 1.97, "HISS": 1.84, "HSE06, relaxed": 1.27}, {"member": "cell 6, site 101", "r²SCAN": 0.15, "HSE06": 1.05, "DD-PBE0": 1.8, "HISS": 1.62, "HSE06, relaxed": 1.02}, {"member": "cell 7, site 148", "r²SCAN": 0.31, "HSE06": 1.24, "DD-PBE0": 2.0, "HISS": 1.85, "HSE06, relaxed": 1.24}, {"member": "cell 8, site 125", "r²SCAN": 0.08, "HSE06": 1.0, "DD-PBE0": 1.73, "HISS": 1.54, "HSE06, relaxed": 1.02}], "agreement": {"margin": 0.05, "all methods": {"on_each_member's_sign": {"agree": 8, "disagree": 0}, "on_each_pair's_order": {"agree": 17, "disagree": 0, "too_close_to_tell": 11}}, "HSE06 against r²SCAN": {"on_each_member's_sign": {"agree": 8, "disagree": 0}, "on_each_pair's_order": {"agree": 17, "disagree": 0, "too_close_to_tell": 11}, "mean_difference": 0.924, "mean_absolute_difference_as_percent_of_the_mean_size": 492.7, "mean_absolute_difference_in_changes_between_members_as_percent_of_their_mean_size": 11.5}, "DD-PBE0 against r²SCAN": {"on_each_member's_sign": {"agree": 8, "disagree": 0}, "on_each_pair's_order": {"agree": 19, "disagree": 0, "too_close_to_tell": 9}, "mean_difference": 1.67, "mean_absolute_difference_as_percent_of_the_mean_size": 891.3, "mean_absolute_difference_in_changes_between_members_as_percent_of_their_mean_size": 17.1}, "HISS against r²SCAN": {"on_each_member's_sign": {"agree": 8, "disagree": 0}, "on_each_pair's_order": {"agree": 19, "disagree": 0, "too_close_to_tell": 9}, "mean_difference": 1.51, "mean_absolute_difference_as_percent_of_the_mean_size": 804.7, "mean_absolute_difference_in_changes_between_members_as_percent_of_their_mean_size": 32.6}, "HSE06, relaxed against r²SCAN": {"on_each_member's_sign": {"agree": 8, "disagree": 0}, "on_each_pair's_order": {"agree": 17, "disagree": 0, "too_close_to_tell": 11}, "mean_difference": 0.932, "mean_absolute_difference_as_percent_of_the_mean_size": 497.3, "mean_absolute_difference_in_changes_between_members_as_percent_of_their_mean_size": 26.8}}}, {"quantity": "the level (+2/+1) over the valence edge, in eV", "methods_and_checks": ["Plane-wave PAW DFT in our DFT code, in periodic amorphous cells of about 72 metal atoms that a learned potential quenched and r²SCAN relaxed. r²SCAN found the structures, and the hybrids are single points there. DD-PBE0 has 1/ε∞ of exact exchange, and HISS is a double range-separated hybrid. Each site is an O that was chosen for having the largest share of its cell's highest filled level in r²SCAN. \"HSE06, relaxed\" is no single point, but has each structure converged again in HSE06. At each charge DFT relaxed starting structures about the site. Where a first round of those gave a form of the wanted sort, with an even number of electrons, a learned potential proposed more. The lowest form of that sort was taken, which needn't be the lowest in the cell. Where hops were searched, it then settled, step by step, into any lower minimum that it reaches with its charge kept, either over less than 0.2 eV or, if that minimum is no hop away, by a way no higher than its lowest hop. The film wasn't annealed about it. No atom comes or goes, and charge 0 is the perfect film. At +2 two O are bonded, as a peroxide. The first starts lay within about 3.5 Å of the chosen O, and were followed wherever they relaxed to. At +1 one hole is trapped, within 4.2 Å of the chosen O, and may lie on other atoms. A single hole counts as trapped if two atoms have at least 0.45 of its spin in r²SCAN, by Hirshfeld's moments. r²SCAN tends to spread a hole, and to distort the film too little about it. It may find none where a hybrid would, and the hybrids' single points may bind one too weakly. That, or a missed form, would make the correlation energy U too low. So a hole was also relaxed in HSE06 directly, with the metals pushed back from one O near the defect, and the spin set there. It began from r²SCAN's lowest minimum, or from the form with no hole, and r²SCAN's starts may include its result. In \"HSE06, relaxed\", levels and comparisons between sites take the lower of the two forms, unless that hole went over 4.2 Å away. Where it's over 0.1 eV the lower, those comparisons leave out the other methods' values that involve this charge, as a film's means always do. They leave out those values in every method where HSE06's hole didn't stay at the defect, and r²SCAN's lies over 0.2 eV above one that spread or went elsewhere. A formation energy has the Fermi level at the same method's conduction edge and has Kumagai and Oba's correction for a charge's images. A level (q/q′) is the Fermi level at which those charges' lowest forms tie. Unless they say otherwise, levels are counted from the same method's conduction edge in the perfect cell, with its atoms at rest, so a positive one is in the band. The valence edge is that cell's highest filled level, and a level under it means that the holes would rather be in the band. Two charges' forms may lie at different places, and what is calculated from both then includes the energy of that move. A site that has no such form, as one that traps nothing, has no value. At 30 sites of ten such defects in three compositions, r²SCAN's search was repeated with up to twice the starts and other random shakes. Of their 55 forms, 51 kept their energy within 0.05 eV. The other four differed by 0.3 to 0.5 eV (20 to 35% of r²SCAN's mean gap), two each way, so a search can miss a lower form. In cells four times as large, relaxed again in r²SCAN at the lower cutoff and with no new search, 55 formation energies moved by 0.13 eV, and 39 levels by 0.12 (root mean squares; both about 9% of that gap). Those of charged added O, of two holes and of two trapped electrons moved by up to 0.5. One lone hole spread further there. At the same structures, 16 r²SCAN levels differed in VASP by 0.04 eV, and 47 formation energies by 0.08 (root mean squares; 3 and 6% of that gap). From each method's conduction edge, 27 two-electron levels of added O, and of N, F or Cl in an O's place, lay on average 0.60 eV higher in r²SCAN than in the RPA with G₀W₀'s edge, and 0.42 higher in HSE06 (20 and 14% of G₀W₀'s gap). DD-PBE0's and HISS's differed from the RPA's by 2 and 4% of it (root mean squares). No energy or level of this defect in an amorphous film was compared with a measurement, so those and their trends with composition are unchecked. We found no sound measured energy of a peroxide of In, Ga or Zn. In crystals, the enthalpies of making Li₂O₂, SrO₂ and BaO₂ from their metals' oxides and O₂ were compared with measured ones, at 298 K and with r²SCAN's harmonic modes. HSE06's were too high by 0.29 eV for each added O (a root mean square; 49% of their size), which misses our bar of 0.2 eV, DD-PBE0's by 49%, HISS's by 41% and r²SCAN's by 27%. HSE06's changes between metals were off by 17% of the measured changes, within our bar of 50%. In crystalline β-Ga₂O₃ a spin resonance is put down to a hole that traps itself on one O, though that is disputed. r²SCAN's search found none there, which is a miss. HSE06's direct relaxation was added after that, and so doesn't count, but traps one, with its level 0.14 eV (3% of the gap) over the valence edge. HSE06's gap of amorphous InGaZnO₄ is 21% under measured ones, and DD-PBE0's and HISS's are 8 to 9% over."], "members": [{"member": "cell 1, site 75", "note": "Its charges' forms lie 2.4 Å apart.", "r²SCAN": 0.15, "HSE06": 1.15, "DD-PBE0": 1.84, "HISS": 1.6, "HSE06, relaxed": 1.16}, {"member": "cell 2, site 76", "note": "Its charges' forms lie 5.7 Å apart.", "r²SCAN": 0.1, "HSE06": 1.47, "DD-PBE0": 2.36, "HISS": 2.4, "HSE06, relaxed": 1.35}, {"member": "cell 3, site 156", "note": "Its charges' forms lie 7.7 Å apart.", "r²SCAN": 0.75, "HSE06": 2.0, "DD-PBE0": 2.84, "HISS": 2.88, "HSE06, relaxed": 2.0}, {"member": "cell 4, site 115", "note": "Its defect led to a lower form of the cell. Its charges' forms lie 6.0 Å apart.", "r²SCAN": 0.42, "HSE06": 1.51, "DD-PBE0": 2.28, "HISS": 2.19, "HSE06, relaxed": 1.51}, {"member": "cell 5, site 178", "r²SCAN": 0.55, "HSE06": 1.68, "DD-PBE0": 2.47, "HISS": 2.4, "HSE06, relaxed": 1.72}, {"member": "cell 6, site 101", "r²SCAN": 0.12, "HSE06": 1.1, "DD-PBE0": 1.79, "HISS": 1.54, "HSE06, relaxed": 1.09}, {"member": "cell 7, site 148", "r²SCAN": 0.36, "HSE06": 1.46, "DD-PBE0": 2.2, "HISS": 2.08, "HSE06, relaxed": 1.46}, {"member": "cell 8, site 125", "r²SCAN": 0.24, "HSE06": 1.52, "DD-PBE0": 2.34, "HISS": 2.37, "HSE06, relaxed": 1.46}], "agreement": {"margin": 0.05, "all methods": {"on_each_member's_sign": {"agree": 8, "disagree": 0}, "on_each_pair's_order": {"agree": 17, "disagree": 4, "too_close_to_tell": 7}}, "HSE06 against r²SCAN": {"on_each_member's_sign": {"agree": 8, "disagree": 0}, "on_each_pair's_order": {"agree": 19, "disagree": 1, "too_close_to_tell": 8}, "mean_difference": 1.15, "mean_absolute_difference_as_percent_of_the_mean_size": 342.0, "mean_absolute_difference_in_changes_between_members_as_percent_of_their_mean_size": 60.8}, "DD-PBE0 against r²SCAN": {"on_each_member's_sign": {"agree": 8, "disagree": 0}, "on_each_pair's_order": {"agree": 20, "disagree": 4, "too_close_to_tell": 4}, "mean_difference": 1.93, "mean_absolute_difference_as_percent_of_the_mean_size": 573.6, "mean_absolute_difference_in_changes_between_members_as_percent_of_their_mean_size": 91.6}, "HISS against r²SCAN": {"on_each_member's_sign": {"agree": 8, "disagree": 0}, "on_each_pair's_order": {"agree": 18, "disagree": 4, "too_close_to_tell": 6}, "mean_difference": 1.85, "mean_absolute_difference_as_percent_of_the_mean_size": 549.1, "mean_absolute_difference_in_changes_between_members_as_percent_of_their_mean_size": 142.5}, "HSE06, relaxed against r²SCAN": {"on_each_member's_sign": {"agree": 8, "disagree": 0}, "on_each_pair's_order": {"agree": 22, "disagree": 0, "too_close_to_tell": 6}, "mean_difference": 1.13, "mean_absolute_difference_as_percent_of_the_mean_size": 336.8, "mean_absolute_difference_in_changes_between_members_as_percent_of_their_mean_size": 47.4}}}, {"quantity": "the level (+1/0) over the valence edge, in eV", "methods_and_checks": ["Plane-wave PAW DFT in our DFT code, in periodic amorphous cells of about 72 metal atoms that a learned potential quenched and r²SCAN relaxed. r²SCAN found the structures, and the hybrids are single points there. DD-PBE0 has 1/ε∞ of exact exchange, and HISS is a double range-separated hybrid. Each site is an O that was chosen for having the largest share of its cell's highest filled level in r²SCAN. \"HSE06, relaxed\" is no single point, but has each structure converged again in HSE06. At each charge DFT relaxed starting structures about the site. Where a first round of those gave a form of the wanted sort, with an even number of electrons, a learned potential proposed more. The lowest form of that sort was taken, which needn't be the lowest in the cell. Where hops were searched, it then settled, step by step, into any lower minimum that it reaches with its charge kept, either over less than 0.2 eV or, if that minimum is no hop away, by a way no higher than its lowest hop. The film wasn't annealed about it. No atom comes or goes, and charge 0 is the perfect film. At +2 two O are bonded, as a peroxide. The first starts lay within about 3.5 Å of the chosen O, and were followed wherever they relaxed to. At +1 one hole is trapped, within 4.2 Å of the chosen O, and may lie on other atoms. A single hole counts as trapped if two atoms have at least 0.45 of its spin in r²SCAN, by Hirshfeld's moments. r²SCAN tends to spread a hole, and to distort the film too little about it. It may find none where a hybrid would, and the hybrids' single points may bind one too weakly. That, or a missed form, would make the correlation energy U too low. So a hole was also relaxed in HSE06 directly, with the metals pushed back from one O near the defect, and the spin set there. It began from r²SCAN's lowest minimum, or from the form with no hole, and r²SCAN's starts may include its result. In \"HSE06, relaxed\", levels and comparisons between sites take the lower of the two forms, unless that hole went over 4.2 Å away. Where it's over 0.1 eV the lower, those comparisons leave out the other methods' values that involve this charge, as a film's means always do. They leave out those values in every method where HSE06's hole didn't stay at the defect, and r²SCAN's lies over 0.2 eV above one that spread or went elsewhere. A formation energy has the Fermi level at the same method's conduction edge and has Kumagai and Oba's correction for a charge's images. A level (q/q′) is the Fermi level at which those charges' lowest forms tie. Unless they say otherwise, levels are counted from the same method's conduction edge in the perfect cell, with its atoms at rest, so a positive one is in the band. The valence edge is that cell's highest filled level, and a level under it means that the holes would rather be in the band. Two charges' forms may lie at different places, and what is calculated from both then includes the energy of that move. A site that has no such form, as one that traps nothing, has no value. At 30 sites of ten such defects in three compositions, r²SCAN's search was repeated with up to twice the starts and other random shakes. Of their 55 forms, 51 kept their energy within 0.05 eV. The other four differed by 0.3 to 0.5 eV (20 to 35% of r²SCAN's mean gap), two each way, so a search can miss a lower form. In cells four times as large, relaxed again in r²SCAN at the lower cutoff and with no new search, 55 formation energies moved by 0.13 eV, and 39 levels by 0.12 (root mean squares; both about 9% of that gap). Those of charged added O, of two holes and of two trapped electrons moved by up to 0.5. One lone hole spread further there. At the same structures, 16 r²SCAN levels differed in VASP by 0.04 eV, and 47 formation energies by 0.08 (root mean squares; 3 and 6% of that gap). From each method's conduction edge, 27 two-electron levels of added O, and of N, F or Cl in an O's place, lay on average 0.60 eV higher in r²SCAN than in the RPA with G₀W₀'s edge, and 0.42 higher in HSE06 (20 and 14% of G₀W₀'s gap). DD-PBE0's and HISS's differed from the RPA's by 2 and 4% of it (root mean squares). No energy or level of this defect in an amorphous film was compared with a measurement, so those and their trends with composition are unchecked. We found no sound measured energy of a peroxide of In, Ga or Zn. In crystals, the enthalpies of making Li₂O₂, SrO₂ and BaO₂ from their metals' oxides and O₂ were compared with measured ones, at 298 K and with r²SCAN's harmonic modes. HSE06's were too high by 0.29 eV for each added O (a root mean square; 49% of their size), which misses our bar of 0.2 eV, DD-PBE0's by 49%, HISS's by 41% and r²SCAN's by 27%. HSE06's changes between metals were off by 17% of the measured changes, within our bar of 50%. In crystalline β-Ga₂O₃ a spin resonance is put down to a hole that traps itself on one O, though that is disputed. r²SCAN's search found none there, which is a miss. HSE06's direct relaxation was added after that, and so doesn't count, but traps one, with its level 0.14 eV (3% of the gap) over the valence edge. HSE06's gap of amorphous InGaZnO₄ is 21% under measured ones, and DD-PBE0's and HISS's are 8 to 9% over."], "members": [{"member": "cell 1, site 75", "r²SCAN": 0.01, "HSE06": 0.85, "DD-PBE0": 1.62, "HISS": 1.49, "HSE06, relaxed": 0.87}, {"member": "cell 2, site 76", "r²SCAN": 0.02, "HSE06": 0.54, "DD-PBE0": 1.19, "HISS": 0.85, "HSE06, relaxed": 0.69}, {"member": "cell 3, site 156", "r²SCAN": 0.08, "HSE06": 0.69, "DD-PBE0": 1.35, "HISS": 1.01, "HSE06, relaxed": 0.72}, {"member": "cell 4, site 115", "note": "Its defect led to a lower form of the cell.", "r²SCAN": -0.17, "HSE06": 0.55, "DD-PBE0": 1.27, "HISS": 1.06, "HSE06, relaxed": 0.54}, {"member": "cell 5, site 178", "r²SCAN": 0.04, "HSE06": 0.76, "DD-PBE0": 1.48, "HISS": 1.27, "HSE06, relaxed": 0.81}, {"member": "cell 6, site 101", "r²SCAN": 0.18, "HSE06": 1.01, "DD-PBE0": 1.81, "HISS": 1.7, "HSE06, relaxed": 0.96}, {"member": "cell 7, site 148", "r²SCAN": 0.25, "HSE06": 1.03, "DD-PBE0": 1.8, "HISS": 1.63, "HSE06, relaxed": 1.03}, {"member": "cell 8, site 125", "r²SCAN": -0.08, "HSE06": 0.49, "DD-PBE0": 1.12, "HISS": 0.71, "HSE06, relaxed": 0.59}], "agreement": {"margin": 0.05, "all methods": {"on_each_member's_sign": {"agree": 3, "disagree": 2, "too_close_to_tell": 3}, "on_each_pair's_order": {"agree": 17, "disagree": 4, "too_close_to_tell": 7}}, "HSE06 against r²SCAN": {"on_each_member's_sign": {"agree": 3, "disagree": 2, "too_close_to_tell": 3}, "on_each_pair's_order": {"agree": 19, "disagree": 2, "too_close_to_tell": 7}, "mean_difference": 0.699, "mean_absolute_difference_as_percent_of_the_mean_size": 673.5, "mean_absolute_difference_in_changes_between_members_as_percent_of_their_mean_size": 90.6}, "DD-PBE0 against r²SCAN": {"on_each_member's_sign": {"agree": 3, "disagree": 2, "too_close_to_tell": 3}, "on_each_pair's_order": {"agree": 20, "disagree": 3, "too_close_to_tell": 5}, "mean_difference": 1.41, "mean_absolute_difference_as_percent_of_the_mean_size": 1362.7, "mean_absolute_difference_in_changes_between_members_as_percent_of_their_mean_size": 136.7}, "HISS against r²SCAN": {"on_each_member's_sign": {"agree": 3, "disagree": 2, "too_close_to_tell": 3}, "on_each_pair's_order": {"agree": 19, "disagree": 4, "too_close_to_tell": 5}, "mean_difference": 1.17, "mean_absolute_difference_as_percent_of_the_mean_size": 1131.3, "mean_absolute_difference_in_changes_between_members_as_percent_of_their_mean_size": 217.2}, "HSE06, relaxed against r²SCAN": {"on_each_member's_sign": {"agree": 3, "disagree": 2, "too_close_to_tell": 3}, "on_each_pair's_order": {"agree": 21, "disagree": 1, "too_close_to_tell": 6}, "mean_difference": 0.735, "mean_absolute_difference_as_percent_of_the_mean_size": 708.4, "mean_absolute_difference_in_changes_between_members_as_percent_of_their_mean_size": 55.5}}}, {"quantity": "the correlation energy U, which is the second electron's level less the first's, in eV", "methods_and_checks": ["Plane-wave PAW DFT in our DFT code, in periodic amorphous cells of about 72 metal atoms that a learned potential quenched and r²SCAN relaxed. r²SCAN found the structures, and the hybrids are single points there. DD-PBE0 has 1/ε∞ of exact exchange, and HISS is a double range-separated hybrid. Each site is an O that was chosen for having the largest share of its cell's highest filled level in r²SCAN. \"HSE06, relaxed\" is no single point, but has each structure converged again in HSE06. At each charge DFT relaxed starting structures about the site. Where a first round of those gave a form of the wanted sort, with an even number of electrons, a learned potential proposed more. The lowest form of that sort was taken, which needn't be the lowest in the cell. Where hops were searched, it then settled, step by step, into any lower minimum that it reaches with its charge kept, either over less than 0.2 eV or, if that minimum is no hop away, by a way no higher than its lowest hop. The film wasn't annealed about it. No atom comes or goes, and charge 0 is the perfect film. At +2 two O are bonded, as a peroxide. The first starts lay within about 3.5 Å of the chosen O, and were followed wherever they relaxed to. At +1 one hole is trapped, within 4.2 Å of the chosen O, and may lie on other atoms. A single hole counts as trapped if two atoms have at least 0.45 of its spin in r²SCAN, by Hirshfeld's moments. r²SCAN tends to spread a hole, and to distort the film too little about it. It may find none where a hybrid would, and the hybrids' single points may bind one too weakly. That, or a missed form, would make the correlation energy U too low. So a hole was also relaxed in HSE06 directly, with the metals pushed back from one O near the defect, and the spin set there. It began from r²SCAN's lowest minimum, or from the form with no hole, and r²SCAN's starts may include its result. In \"HSE06, relaxed\", levels and comparisons between sites take the lower of the two forms, unless that hole went over 4.2 Å away. Where it's over 0.1 eV the lower, those comparisons leave out the other methods' values that involve this charge, as a film's means always do. They leave out those values in every method where HSE06's hole didn't stay at the defect, and r²SCAN's lies over 0.2 eV above one that spread or went elsewhere. A formation energy has the Fermi level at the same method's conduction edge and has Kumagai and Oba's correction for a charge's images. A level (q/q′) is the Fermi level at which those charges' lowest forms tie. Unless they say otherwise, levels are counted from the same method's conduction edge in the perfect cell, with its atoms at rest, so a positive one is in the band. The valence edge is that cell's highest filled level, and a level under it means that the holes would rather be in the band. Two charges' forms may lie at different places, and what is calculated from both then includes the energy of that move. A site that has no such form, as one that traps nothing, has no value. At 30 sites of ten such defects in three compositions, r²SCAN's search was repeated with up to twice the starts and other random shakes. Of their 55 forms, 51 kept their energy within 0.05 eV. The other four differed by 0.3 to 0.5 eV (20 to 35% of r²SCAN's mean gap), two each way, so a search can miss a lower form. In cells four times as large, relaxed again in r²SCAN at the lower cutoff and with no new search, 55 formation energies moved by 0.13 eV, and 39 levels by 0.12 (root mean squares; both about 9% of that gap). Those of charged added O, of two holes and of two trapped electrons moved by up to 0.5. One lone hole spread further there. At the same structures, 16 r²SCAN levels differed in VASP by 0.04 eV, and 47 formation energies by 0.08 (root mean squares; 3 and 6% of that gap). From each method's conduction edge, 27 two-electron levels of added O, and of N, F or Cl in an O's place, lay on average 0.60 eV higher in r²SCAN than in the RPA with G₀W₀'s edge, and 0.42 higher in HSE06 (20 and 14% of G₀W₀'s gap). DD-PBE0's and HISS's differed from the RPA's by 2 and 4% of it (root mean squares). No energy or level of this defect in an amorphous film was compared with a measurement, so those and their trends with composition are unchecked. We found no sound measured energy of a peroxide of In, Ga or Zn. In crystals, the enthalpies of making Li₂O₂, SrO₂ and BaO₂ from their metals' oxides and O₂ were compared with measured ones, at 298 K and with r²SCAN's harmonic modes. HSE06's were too high by 0.29 eV for each added O (a root mean square; 49% of their size), which misses our bar of 0.2 eV, DD-PBE0's by 49%, HISS's by 41% and r²SCAN's by 27%. HSE06's changes between metals were off by 17% of the measured changes, within our bar of 50%. In crystalline β-Ga₂O₃ a spin resonance is put down to a hole that traps itself on one O, though that is disputed. r²SCAN's search found none there, which is a miss. HSE06's direct relaxation was added after that, and so doesn't count, but traps one, with its level 0.14 eV (3% of the gap) over the valence edge. HSE06's gap of amorphous InGaZnO₄ is 21% under measured ones, and DD-PBE0's and HISS's are 8 to 9% over."], "members": [{"member": "cell 1, site 75", "note": "Its charges' forms lie 2.4 Å apart.", "r²SCAN": -0.15, "HSE06": -0.3, "DD-PBE0": -0.22, "HISS": -0.11, "HSE06, relaxed": -0.29}, {"member": "cell 2, site 76", "note": "Its charges' forms lie 5.7 Å apart.", "r²SCAN": -0.08, "HSE06": -0.93, "DD-PBE0": -1.17, "HISS": -1.55, "HSE06, relaxed": -0.65}, {"member": "cell 3, site 156", "note": "Its charges' forms lie 7.7 Å apart.", "r²SCAN": -0.67, "HSE06": -1.31, "DD-PBE0": -1.49, "HISS": -1.87, "HSE06, relaxed": -1.28}, {"member": "cell 4, site 115", "note": "Its defect led to a lower form of the cell. Its charges' forms lie 6.0 Å apart.", "r²SCAN": -0.58, "HSE06": -0.97, "DD-PBE0": -1.01, "HISS": -1.13, "HSE06, relaxed": -0.97}, {"member": "cell 5, site 178", "r²SCAN": -0.51, "HSE06": -0.92, "DD-PBE0": -0.99, "HISS": -1.13, "HSE06, relaxed": -0.91}, {"member": "cell 6, site 101", "r²SCAN": 0.06, "HSE06": -0.09, "DD-PBE0": 0.02, "HISS": 0.15, "HSE06, relaxed": -0.13}, {"member": "cell 7, site 148", "r²SCAN": -0.11, "HSE06": -0.43, "DD-PBE0": -0.4, "HISS": -0.45, "HSE06, relaxed": -0.43}, {"member": "cell 8, site 125", "r²SCAN": -0.32, "HSE06": -1.03, "DD-PBE0": -1.22, "HISS": -1.65, "HSE06, relaxed": -0.87}], "agreement": {"margin": 0.05, "all methods": {"on_each_member's_sign": {"agree": 7, "disagree": 1}, "on_each_pair's_order": {"agree": 19, "disagree": 5, "too_close_to_tell": 4}}, "HSE06 against r²SCAN": {"on_each_member's_sign": {"agree": 7, "disagree": 1}, "on_each_pair's_order": {"agree": 20, "disagree": 3, "too_close_to_tell": 5}, "mean_difference": -0.453, "mean_absolute_difference_as_percent_of_the_mean_size": 146.0, "mean_absolute_difference_in_changes_between_members_as_percent_of_their_mean_size": 96.7}, "DD-PBE0 against r²SCAN": {"on_each_member's_sign": {"agree": 7, "disagree": 0, "too_close_to_tell": 1}, "on_each_pair's_order": {"agree": 19, "disagree": 5, "too_close_to_tell": 4}, "mean_difference": -0.515, "mean_absolute_difference_as_percent_of_the_mean_size": 166.1, "mean_absolute_difference_in_changes_between_members_as_percent_of_their_mean_size": 146.3}, "HISS against r²SCAN": {"on_each_member's_sign": {"agree": 8, "disagree": 0}, "on_each_pair's_order": {"agree": 20, "disagree": 5, "too_close_to_tell": 3}, "mean_difference": -0.672, "mean_absolute_difference_as_percent_of_the_mean_size": 227.4, "mean_absolute_difference_in_changes_between_members_as_percent_of_their_mean_size": 227.4}, "HSE06, relaxed against r²SCAN": {"on_each_member's_sign": {"agree": 7, "disagree": 1}, "on_each_pair's_order": {"agree": 24, "disagree": 1, "too_close_to_tell": 3}, "mean_difference": -0.396, "mean_absolute_difference_as_percent_of_the_mean_size": 127.8, "mean_absolute_difference_in_changes_between_members_as_percent_of_their_mean_size": 65.6}}}, {"quantity": "the formation energy at charge +2, in eV", "methods_and_checks": ["Plane-wave PAW DFT in our DFT code, in periodic amorphous cells of about 72 metal atoms that a learned potential quenched and r²SCAN relaxed. r²SCAN found the structures, and the hybrids are single points there. DD-PBE0 has 1/ε∞ of exact exchange, and HISS is a double range-separated hybrid. Each site is an O that was chosen for having the largest share of its cell's highest filled level in r²SCAN. \"HSE06, relaxed\" is no single point, but has each structure converged again in HSE06. At each charge DFT relaxed starting structures about the site. Where a first round of those gave a form of the wanted sort, with an even number of electrons, a learned potential proposed more. The lowest form of that sort was taken, which needn't be the lowest in the cell. Where hops were searched, it then settled, step by step, into any lower minimum that it reaches with its charge kept, either over less than 0.2 eV or, if that minimum is no hop away, by a way no higher than its lowest hop. The film wasn't annealed about it. No atom comes or goes, and charge 0 is the perfect film. At +2 two O are bonded, as a peroxide. The first starts lay within about 3.5 Å of the chosen O, and were followed wherever they relaxed to. At +1 one hole is trapped, within 4.2 Å of the chosen O, and may lie on other atoms. A single hole counts as trapped if two atoms have at least 0.45 of its spin in r²SCAN, by Hirshfeld's moments. r²SCAN tends to spread a hole, and to distort the film too little about it. It may find none where a hybrid would, and the hybrids' single points may bind one too weakly. That, or a missed form, would make the correlation energy U too low. So a hole was also relaxed in HSE06 directly, with the metals pushed back from one O near the defect, and the spin set there. It began from r²SCAN's lowest minimum, or from the form with no hole, and r²SCAN's starts may include its result. In \"HSE06, relaxed\", levels and comparisons between sites take the lower of the two forms, unless that hole went over 4.2 Å away. Where it's over 0.1 eV the lower, those comparisons leave out the other methods' values that involve this charge, as a film's means always do. They leave out those values in every method where HSE06's hole didn't stay at the defect, and r²SCAN's lies over 0.2 eV above one that spread or went elsewhere. A formation energy has the Fermi level at the same method's conduction edge and has Kumagai and Oba's correction for a charge's images. A level (q/q′) is the Fermi level at which those charges' lowest forms tie. Unless they say otherwise, levels are counted from the same method's conduction edge in the perfect cell, with its atoms at rest, so a positive one is in the band. The valence edge is that cell's highest filled level, and a level under it means that the holes would rather be in the band. Two charges' forms may lie at different places, and what is calculated from both then includes the energy of that move. A site that has no such form, as one that traps nothing, has no value. At 30 sites of ten such defects in three compositions, r²SCAN's search was repeated with up to twice the starts and other random shakes. Of their 55 forms, 51 kept their energy within 0.05 eV. The other four differed by 0.3 to 0.5 eV (20 to 35% of r²SCAN's mean gap), two each way, so a search can miss a lower form. In cells four times as large, relaxed again in r²SCAN at the lower cutoff and with no new search, 55 formation energies moved by 0.13 eV, and 39 levels by 0.12 (root mean squares; both about 9% of that gap). Those of charged added O, of two holes and of two trapped electrons moved by up to 0.5. One lone hole spread further there. At the same structures, 16 r²SCAN levels differed in VASP by 0.04 eV, and 47 formation energies by 0.08 (root mean squares; 3 and 6% of that gap). From each method's conduction edge, 27 two-electron levels of added O, and of N, F or Cl in an O's place, lay on average 0.60 eV higher in r²SCAN than in the RPA with G₀W₀'s edge, and 0.42 higher in HSE06 (20 and 14% of G₀W₀'s gap). DD-PBE0's and HISS's differed from the RPA's by 2 and 4% of it (root mean squares). No energy or level of this defect in an amorphous film was compared with a measurement, so those and their trends with composition are unchecked. We found no sound measured energy of a peroxide of In, Ga or Zn. In crystals, the enthalpies of making Li₂O₂, SrO₂ and BaO₂ from their metals' oxides and O₂ were compared with measured ones, at 298 K and with r²SCAN's harmonic modes. HSE06's were too high by 0.29 eV for each added O (a root mean square; 49% of their size), which misses our bar of 0.2 eV, DD-PBE0's by 49%, HISS's by 41% and r²SCAN's by 27%. HSE06's changes between metals were off by 17% of the measured changes, within our bar of 50%. In crystalline β-Ga₂O₃ a spin resonance is put down to a hole that traps itself on one O, though that is disputed. r²SCAN's search found none there, which is a miss. HSE06's direct relaxation was added after that, and so doesn't count, but traps one, with its level 0.14 eV (3% of the gap) over the valence edge. HSE06's gap of amorphous InGaZnO₄ is 21% under measured ones, and DD-PBE0's and HISS's are 8 to 9% over."], "members": [{"member": "cell 1, site 75", "r²SCAN": 4.85, "HSE06": 5.34, "DD-PBE0": 6.47, "HISS": 6.36, "HSE06, relaxed": 5.36}, {"member": "cell 2, site 76", "r²SCAN": 4.88, "HSE06": 5.33, "DD-PBE0": 6.41, "HISS": 6.21, "HSE06, relaxed": 5.37}, {"member": "cell 3, site 156", "r²SCAN": 3.99, "HSE06": 4.47, "DD-PBE0": 5.57, "HISS": 5.41, "HSE06, relaxed": 4.51}, {"member": "cell 4, site 115", "note": "Its defect led to a lower form of the cell.", "r²SCAN": 4.23, "HSE06": 4.71, "DD-PBE0": 5.8, "HISS": 5.61, "HSE06, relaxed": 4.74}, {"member": "cell 5, site 178", "r²SCAN": 3.97, "HSE06": 4.43, "DD-PBE0": 5.52, "HISS": 5.28, "HSE06, relaxed": 4.47}, {"member": "cell 6, site 101", "r²SCAN": 4.29, "HSE06": 4.76, "DD-PBE0": 5.86, "HISS": 5.72, "HSE06, relaxed": 4.86}, {"member": "cell 7, site 148", "r²SCAN": 3.96, "HSE06": 4.39, "DD-PBE0": 5.48, "HISS": 5.27, "HSE06, relaxed": 4.43}, {"member": "cell 8, site 125", "r²SCAN": 4.87, "HSE06": 5.34, "DD-PBE0": 6.48, "HISS": 6.34, "HSE06, relaxed": 5.36}], "agreement": {"margin": 0.05, "all methods": {"on_each_member's_sign": {"agree": 8, "disagree": 0}, "on_each_pair's_order": {"agree": 21, "disagree": 0, "too_close_to_tell": 7}}, "HSE06 against r²SCAN": {"on_each_member's_sign": {"agree": 8, "disagree": 0}, "on_each_pair's_order": {"agree": 21, "disagree": 0, "too_close_to_tell": 7}, "mean_difference": 0.466, "mean_absolute_difference_as_percent_of_the_mean_size": 10.6, "mean_absolute_difference_in_changes_between_members_as_percent_of_their_mean_size": 4.6}, "DD-PBE0 against r²SCAN": {"on_each_member's_sign": {"agree": 8, "disagree": 0}, "on_each_pair's_order": {"agree": 22, "disagree": 0, "too_close_to_tell": 6}, "mean_difference": 1.57, "mean_absolute_difference_as_percent_of_the_mean_size": 35.8, "mean_absolute_difference_in_changes_between_members_as_percent_of_their_mean_size": 8.8}, "HISS against r²SCAN": {"on_each_member's_sign": {"agree": 8, "disagree": 0}, "on_each_pair's_order": {"agree": 22, "disagree": 0, "too_close_to_tell": 6}, "mean_difference": 1.4, "mean_absolute_difference_as_percent_of_the_mean_size": 31.8, "mean_absolute_difference_in_changes_between_members_as_percent_of_their_mean_size": 18.7}, "HSE06, relaxed against r²SCAN": {"on_each_member's_sign": {"agree": 8, "disagree": 0}, "on_each_pair's_order": {"agree": 22, "disagree": 0, "too_close_to_tell": 6}, "mean_difference": 0.508, "mean_absolute_difference_as_percent_of_the_mean_size": 11.6, "mean_absolute_difference_in_changes_between_members_as_percent_of_their_mean_size": 6.8}}}, {"quantity": "the formation energy at charge +1, in eV", "methods_and_checks": ["Plane-wave PAW DFT in our DFT code, in periodic amorphous cells of about 72 metal atoms that a learned potential quenched and r²SCAN relaxed. r²SCAN found the structures, and the hybrids are single points there. DD-PBE0 has 1/ε∞ of exact exchange, and HISS is a double range-separated hybrid. Each site is an O that was chosen for having the largest share of its cell's highest filled level in r²SCAN. \"HSE06, relaxed\" is no single point, but has each structure converged again in HSE06. At each charge DFT relaxed starting structures about the site. Where a first round of those gave a form of the wanted sort, with an even number of electrons, a learned potential proposed more. The lowest form of that sort was taken, which needn't be the lowest in the cell. Where hops were searched, it then settled, step by step, into any lower minimum that it reaches with its charge kept, either over less than 0.2 eV or, if that minimum is no hop away, by a way no higher than its lowest hop. The film wasn't annealed about it. No atom comes or goes, and charge 0 is the perfect film. At +2 two O are bonded, as a peroxide. The first starts lay within about 3.5 Å of the chosen O, and were followed wherever they relaxed to. At +1 one hole is trapped, within 4.2 Å of the chosen O, and may lie on other atoms. A single hole counts as trapped if two atoms have at least 0.45 of its spin in r²SCAN, by Hirshfeld's moments. r²SCAN tends to spread a hole, and to distort the film too little about it. It may find none where a hybrid would, and the hybrids' single points may bind one too weakly. That, or a missed form, would make the correlation energy U too low. So a hole was also relaxed in HSE06 directly, with the metals pushed back from one O near the defect, and the spin set there. It began from r²SCAN's lowest minimum, or from the form with no hole, and r²SCAN's starts may include its result. In \"HSE06, relaxed\", levels and comparisons between sites take the lower of the two forms, unless that hole went over 4.2 Å away. Where it's over 0.1 eV the lower, those comparisons leave out the other methods' values that involve this charge, as a film's means always do. They leave out those values in every method where HSE06's hole didn't stay at the defect, and r²SCAN's lies over 0.2 eV above one that spread or went elsewhere. A formation energy has the Fermi level at the same method's conduction edge and has Kumagai and Oba's correction for a charge's images. A level (q/q′) is the Fermi level at which those charges' lowest forms tie. Unless they say otherwise, levels are counted from the same method's conduction edge in the perfect cell, with its atoms at rest, so a positive one is in the band. The valence edge is that cell's highest filled level, and a level under it means that the holes would rather be in the band. Two charges' forms may lie at different places, and what is calculated from both then includes the energy of that move. A site that has no such form, as one that traps nothing, has no value. At 30 sites of ten such defects in three compositions, r²SCAN's search was repeated with up to twice the starts and other random shakes. Of their 55 forms, 51 kept their energy within 0.05 eV. The other four differed by 0.3 to 0.5 eV (20 to 35% of r²SCAN's mean gap), two each way, so a search can miss a lower form. In cells four times as large, relaxed again in r²SCAN at the lower cutoff and with no new search, 55 formation energies moved by 0.13 eV, and 39 levels by 0.12 (root mean squares; both about 9% of that gap). Those of charged added O, of two holes and of two trapped electrons moved by up to 0.5. One lone hole spread further there. At the same structures, 16 r²SCAN levels differed in VASP by 0.04 eV, and 47 formation energies by 0.08 (root mean squares; 3 and 6% of that gap). From each method's conduction edge, 27 two-electron levels of added O, and of N, F or Cl in an O's place, lay on average 0.60 eV higher in r²SCAN than in the RPA with G₀W₀'s edge, and 0.42 higher in HSE06 (20 and 14% of G₀W₀'s gap). DD-PBE0's and HISS's differed from the RPA's by 2 and 4% of it (root mean squares). No energy or level of this defect in an amorphous film was compared with a measurement, so those and their trends with composition are unchecked. We found no sound measured energy of a peroxide of In, Ga or Zn. In crystals, the enthalpies of making Li₂O₂, SrO₂ and BaO₂ from their metals' oxides and O₂ were compared with measured ones, at 298 K and with r²SCAN's harmonic modes. HSE06's were too high by 0.29 eV for each added O (a root mean square; 49% of their size), which misses our bar of 0.2 eV, DD-PBE0's by 49%, HISS's by 41% and r²SCAN's by 27%. HSE06's changes between metals were off by 17% of the measured changes, within our bar of 50%. In crystalline β-Ga₂O₃ a spin resonance is put down to a hole that traps itself on one O, though that is disputed. r²SCAN's search found none there, which is a miss. HSE06's direct relaxation was added after that, and so doesn't count, but traps one, with its level 0.14 eV (3% of the gap) over the valence edge. HSE06's gap of amorphous InGaZnO₄ is 21% under measured ones, and DD-PBE0's and HISS's are 8 to 9% over."], "members": [{"member": "cell 1, site 75", "r²SCAN": 2.5, "HSE06": 2.82, "DD-PBE0": 3.34, "HISS": 3.24, "HSE06, relaxed": 2.82}, {"member": "cell 2, site 76", "r²SCAN": 2.48, "HSE06": 3.13, "DD-PBE0": 3.79, "HISS": 3.88, "HSE06, relaxed": 3.01}, {"member": "cell 3, site 156", "r²SCAN": 2.33, "HSE06": 2.89, "DD-PBE0": 3.53, "HISS": 3.64, "HSE06, relaxed": 2.89}, {"member": "cell 4, site 115", "note": "Its defect led to a lower form of the cell.", "r²SCAN": 2.41, "HSE06": 2.84, "DD-PBE0": 3.41, "HISS": 3.37, "HSE06, relaxed": 2.85}, {"member": "cell 5, site 178", "r²SCAN": 2.24, "HSE06": 2.68, "DD-PBE0": 3.25, "HISS": 3.2, "HSE06, relaxed": 2.69}, {"member": "cell 6, site 101", "r²SCAN": 2.11, "HSE06": 2.43, "DD-PBE0": 2.92, "HISS": 2.79, "HSE06, relaxed": 2.5}, {"member": "cell 7, site 148", "r²SCAN": 2.04, "HSE06": 2.41, "DD-PBE0": 2.94, "HISS": 2.86, "HSE06, relaxed": 2.43}, {"member": "cell 8, site 125", "r²SCAN": 2.6, "HSE06": 3.19, "DD-PBE0": 3.85, "HISS": 4.0, "HSE06, relaxed": 3.12}], "agreement": {"margin": 0.05, "all methods": {"on_each_member's_sign": {"agree": 8, "disagree": 0}, "on_each_pair's_order": {"agree": 22, "disagree": 4, "too_close_to_tell": 2}}, "HSE06 against r²SCAN": {"on_each_member's_sign": {"agree": 8, "disagree": 0}, "on_each_pair's_order": {"agree": 23, "disagree": 1, "too_close_to_tell": 4}, "mean_difference": 0.46, "mean_absolute_difference_as_percent_of_the_mean_size": 19.7, "mean_absolute_difference_in_changes_between_members_as_percent_of_their_mean_size": 63.6}, "DD-PBE0 against r²SCAN": {"on_each_member's_sign": {"agree": 8, "disagree": 0}, "on_each_pair's_order": {"agree": 23, "disagree": 3, "too_close_to_tell": 2}, "mean_difference": 1.04, "mean_absolute_difference_as_percent_of_the_mean_size": 44.5, "mean_absolute_difference_in_changes_between_members_as_percent_of_their_mean_size": 96.9}, "HISS against r²SCAN": {"on_each_member's_sign": {"agree": 8, "disagree": 0}, "on_each_pair's_order": {"agree": 22, "disagree": 4, "too_close_to_tell": 2}, "mean_difference": 1.03, "mean_absolute_difference_as_percent_of_the_mean_size": 44.2, "mean_absolute_difference_in_changes_between_members_as_percent_of_their_mean_size": 147.1}, "HSE06, relaxed against r²SCAN": {"on_each_member's_sign": {"agree": 8, "disagree": 0}, "on_each_pair's_order": {"agree": 24, "disagree": 1, "too_close_to_tell": 3}, "mean_difference": 0.45, "mean_absolute_difference_as_percent_of_the_mean_size": 19.2, "mean_absolute_difference_in_changes_between_members_as_percent_of_their_mean_size": 41.7}}}]}